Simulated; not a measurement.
{"formula": "SrGeO4H2", "space_group": "I-42d", "property": "Seebeck coefficient against doping and temperature", "of": {"carriers": "holes"}, "method": {"name": "Boltzmann equation at a constant relaxation time, on r²SCAN's bands with spin–orbit coupling", "program": "The DFT code and BoltzTraP2 26.3.1", "known_error": "In our only tests with gaps over 1 eV in r²SCAN, on three oxides and TiCoSb, whose gaps reach 2.2 eV, it fell short of all 14 measured coefficients, typically by a third."}, "notes": ["BoltzTraP2 interpolated the bands from 89 k-points that symmetry leaves distinct, and misses further points near the edges by about 2 meV.", "Each mass is that of one parabolic band with as many holes and the same conductivity or Seebeck coefficient.", "The values without an axis are for grains of all orientations side by side.", "While one sign of carrier conducts, the coefficient depends on how the relaxation time changes with energy, and not on its length. The second set of values has scattering in proportion to the density of states, which in doped crystals missed measurements by more, nearly always falling short, and sometimes had the wrong sign.", "Doping only moves the Fermi level in the static crystal's bands, which is crude at 10²¹ per cm³. Phonon drag and polarons are left out, and whether the crystal can be so doped or so heated isn't calculated.", "The remaining notes are on the crystal's structure and ground state.", "A real form can lie above another if it is made at high pressure or temperature. DFT can also misrank two forms, as r²SCAN puts rutile above anatase, and hcp Co above bcc.", "The gap in r²SCAN is typically 20 to 30% too narrow, by our tests."], "caution": "Some of these results are doubtful; see the notes after them.", "structure": {"cell": {"a": 7.329, "c": 6.723}, "sites": [["Sr", "4a", 0, 0, 0], ["Ge", "4b", 0, 0, 0.5], ["O", "16e", 0.0871, 0.172, 0.3438], ["H", "8d", 0.6747, 0.25, 0.125]], "relaxed_in": "r²SCAN", "starting_structure": "a calculated one from the Materials Project"}, "values": {"net_doping_per_cm3": [1e+18, 1e+19, 1e+20, 1e+21], "seebeck_coefficient_microvolt_per_K": {"300 K": [781, 583, 385, 192], "600 K": [844, 646, 448, 249], "900 K": [880, 682, 484, 285]}, "seebeck_coefficient_with_scattering_by_density_of_states_microvolt_per_K": {"300 K": [713, 515, 318, 134], "600 K": [804, 606, 408, 211], "900 K": [852, 654, 455, 258]}, "seebeck_coefficient_by_axis_microvolt_per_K": {"a": {"300 K": [782, 583, 386, 191], "600 K": [841, 643, 445, 246], "900 K": [876, 678, 479, 281]}, "c": {"300 K": [778, 580, 383, 197], "600 K": [869, 671, 473, 277], "900 K": [912, 714, 515, 318]}}, "conductivity_over_relaxation_time_1e18_per_ohm_m_s": {"300 K": [0.0046, 0.046, 0.45, 4.1], "600 K": [0.0024, 0.024, 0.23, 2.2], "900 K": [0.0015, 0.015, 0.15, 1.4]}, "conductivity_over_relaxation_time_by_axis_1e18_per_ohm_m_s": {"a": {"300 K": [0.0062, 0.062, 0.62, 5.5], "600 K": [0.0032, 0.032, 0.31, 2.9], "900 K": [0.002, 0.02, 0.2, 1.9]}, "c": {"300 K": [0.0013, 0.013, 0.13, 1.1], "600 K": [0.00074, 0.0074, 0.074, 0.7], "900 K": [0.00054, 0.0054, 0.054, 0.52]}}, "fermi_level_below_the_valence_band_top_eV": {"300 K": [-0.18, -0.12, -0.06, 0.01], "600 K": [-0.42, -0.3, -0.18, -0.06], "900 K": [-0.68, -0.51, -0.33, -0.15]}, "conductivity_mass_in_electron_masses": {"300 K": [6.1, 6.1, 6.2, 6.9], "600 K": [12, 12, 12, 13], "900 K": [19, 19, 19, 20]}, "seebeck_mass_in_electron_masses": {"300 K": [9.3, 9.3, 9.3, 8.9], "600 K": [7.6, 7.6, 7.5, 7.3], "900 K": [6.7, 6.7, 6.7, 6.5]}, "highest_power_factor_over_relaxation_time_1e10_W_per_m_K2_s": {"300 K": 15, "600 K": 14, "900 K": 12}, "doping_at_that_power_factor_per_cm3": {"300 K": 1e+21, "600 K": 1e+21, "900 K": 1e+21}, "seebeck_coefficient_at_that_power_factor_microvolt_per_K": {"300 K": 192, "600 K": 249, "900 K": 285}, "gap_of_these_bands_eV": 4.98}, "ground_state": {"method": "r²SCAN", "program": "dft", "energy_above_hull_meV_per_atom": 16, "magnetic_order": "none"}, "notes_on_the_results": {"notes": ["The holes are so heavy that they may hop rather than move in bands, which the calculation assumes.", "The bands have a gap of 4.98 eV, against a gap of 4.98 eV without spin–orbit coupling.", "Within 0.3 eV of their top, the valence bands have maxima at a point near k = (0.44, 0, 0) (4 valleys), at the zone-boundary point k = (0.5, 0.5, 0) (2 valleys, 0.11 eV lower), at the zone-boundary point k = (1, 0, 0) (one valley, 0.14 eV lower), at a point near k = (0.78, 0, 0) (4 valleys, in one spin–orbit branch, 0.19 eV lower) and further off at other points. Here k is in the reciprocal axes of the conventional cell. Valleys with a barrier of under 15 meV between them count as one. Where the coupling parts the spins, a valley that is named for a point may lie beside it.", "The highest power factor is sought among the dopings of 10¹⁷ to 10²¹ per cm³ that give the coefficient the carriers' own sign, and leave the Fermi level within 0.5 eV of the gap. At 300, 600 and 900 K it is still rising at one of those limits.", "The remaining notes are on the crystal's structure and ground state.", "The crystal lies 16 meV per atom above another structure of this formula, one from our own calculations in space group Cc."]}, "run_times": {"this_property": ["r²SCAN+SOC single point with band energies, 3 runs (16 atoms, 4×4×4 k-mesh): from 17 s (bands at 17 k-points) to 32 s (bands at 78 k-points) on 16 vCPUs (Intel Xeon), summing to 72 s.", "BoltzTraP2, band interpolation and Boltzmann transport (16 atoms, 26 bands, 89 irreducible k-points): 10 s on 4 vCPUs (AMD EPYC).", "BoltzTraP2, band interpolation and search for valleys (16 atoms, 26 bands, 89 irreducible k-points): 3 s on 4 vCPUs (AMD EPYC).", "Together these used 20 vCPU-minutes."]}}